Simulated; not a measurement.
{"material": "amorphous La₂Hf₂O₇", "defect": "Si in place of Hf", "method": "These results are calculated by density functional theory, in the hybrid HSE06 unless a key names another functional. The film is modelled by 6 periodic cells, with no surface, which were chosen from 8 for a low energy and a wide gap. First the learned potential PET-MAD-S 1.6 quenched them from the melt at about 80 K/ps, with springs to keep hot anions from pairing. r²SCAN then aged each by keeping whichever of over 100 local disturbances lowered it, and r²SCAN+rVV10 relaxed it to zero stress. Plain r²SCAN then relaxed its atoms once more. Each site is a random Hf atom of a cell. The film only relaxes about the defect, and isn't melted or annealed with it, so an impurity that was there during growth may be bonded otherwise. Our plane-wave PAW DFT code relaxed each charge at fixed volume and spin, first in r²SCAN (500 eV) from distorted starts and from the neighbouring charges' structures, and then in HSE06 (450 eV) from the best of those, at Γ. Spin–orbit coupling and zero-point motion are left out. Charged cells have Kumagai and Oba's correction, and vertical levels that of Gake et al., both in our own code, with the film's dielectric constants from perturbation theory in r²SCAN, at Γ in one to three of its cells.", "known_error": "In our tests, mostly on vacancies, H and main-group guests in oxides and nitrides, a site's thermodynamic level in HSE06 moved by 0.05 eV in VASP at the same structures (root mean square), by 0.2 in a cell four times as large, and by 0.2 with 60% more starts, which moved a mean of six sites by 0.1. Most hardly moved, and a few by 1 eV or more. Those starts moved HSE06's vertical levels by 0.4 eV, and formation energies in both HSE06 and r²SCAN by 0.2, apart from two sites in Si₃N₄. Where we compared them, HSE06's gaps of such cells lay from about 1.5 eV under measured ones (SiO₂ and AlN) to about 1 over (Nb₂O₅), so whether a level near an edge is in a real film's gap isn't settled.", "check_against_measurements": "In HSE06, eleven vertical levels in amorphous oxides were 0.9 eV from measured absorption, photoemission and detrapping energies (root mean square), which misses our bar of 0.6, though an absorption also has the attraction that these leave out. The error in a change was 1.2 eV, against 2.1 for predicting none. HSE06's thermodynamic levels in two silicate glasses failed against redox potentials in melts: under 80% of pairs were in order, and changes were worse than predicting none. A melt compensates each charge and these cells don't, and the errors follow the defect's charge, by about 1 eV for each unit.", "definitions": "A level is the Fermi level at which two relaxed charges are equal in energy, whatever barrier lies between them. A vertical level keeps the atoms of its first charge, and has no attraction between electron and hole. Each method's edges are its own highest filled and lowest empty levels of the same cell with nothing added. They can be tail states, and they and the film's own traps can lie on the miscoordinated atoms that a fast quench leaves. U is the level at which a charge gains an electron less that at which it loses one. It is given only at sites where every carrier is on or beside the defect, and the spin on the Si changes in both steps with no bond between anions made or broken, so its mean needn't be the difference of the mean levels. A carrier counts as spread if under about half of it lies in a sphere of 15 atoms' volume. So small a cell can't hold a shallow, hydrogen-like state. A state with no unpaired electron is spin-restricted. Each method has its own state of each charge, which is the lowest that it found, except that one with a spread carrier has to be 0.7 eV lower to count, and one with a carrier trapped elsewhere 0.5 eV. Charges that weren't tried can be lower, as the film itself can trap further carriers. A bond is any contact within 0.45 Å of the covalent radii's sum that no third atom bridges at over 80°. Formation energies have the Fermi level at the method's own valence edge, and exchange atoms with Si and hcp Hf. They leave out what the glass itself gained, where undoing the defect shows a gain. If the Si held all the change, its formal valence would be the charge plus 4. An atom's spin or share is that in its Voronoi cell.", "charges_tried": ["+1", "0", "−1", "−2"], "site": "6 of 6", "place_angstrom": [2.55, 6.43, 5.72], "bonds_of_the_Hf_that_was_there_in_r2scan": "O at 2.01, O at 2.02, O at 2.06, O at 2.09, O at 2.15, O at 2.16 Å", "the_host_cells_atoms_by_number_of_bonds_in_r2scan": {"Hf": {"5": 4, "6": 14, "7": 2}, "La": {"6": 4, "7": 9, "8": 5, "9": 2}, "O": {"2": 1, "3": 21, "4": 42, "5": 6}}, "structure_before_relaxing_made_from_the_r2scan_host": {"lattice_angstrom": [[11.973, 0.012, -0.016], [0.012, 11.508, 0.212], [-0.016, 0.212, 11.864]], "positions_angstrom": {"Hf1": [10.9, 8.78, 0.99], "Hf2": [3.92, 0.86, 1.84], "Hf3": [9.45, 5.46, 1.8], "Hf4": [9.27, 10.2, 3.89], "Hf5": [8.65, 1.18, 5.83], "Hf6": [4.25, 6.59, 11.87], "Hf7": [7.17, 8.14, 1.82], "Hf8": [6.09, 4.37, 1.38], "Hf9": [9.15, 7.22, 5.05], "Hf10": [11.03, 8.84, 9.64], "Hf11": [0.16, 7.12, 3.67], "Hf12": [0.61, 10.91, 2.6], "Hf13": [4.72, 2.57, 11.09], "Hf14": [8.32, 10.14, 11.08], "Hf15": [2.32, 0.95, 8.49], "Hf16": [7.51, 0.7, 1.78], "Hf17": [5.43, 7.11, 8.13], "Hf18": [0.5, 5.85, 0.44], "Hf19": [10.63, 4.83, 9.7], "La20": [7.87, 6.75, 10.68], "La21": [3.52, 3.91, 7.59], "La22": [8.17, 9.4, 7.57], "La23": [10.73, 2.1, 3.0], "La24": [4.81, 10.02, 10.86], "La25": [6.11, 0.85, 8.06], "La26": [2.03, 1.14, 5.18], "La27": [2.38, 4.13, 2.82], "La28": [5.77, 9.95, 4.69], "La29": [3.11, 8.36, 2.64], "La30": [7.88, 4.62, 7.47], "La31": [3.19, 9.53, 7.08], "La32": [0.95, 2.59, 11.42], "La33": [10.92, 1.36, 8.3], "La34": [1.48, 6.65, 9.14], "La35": [11.65, 9.63, 6.37], "La36": [8.36, 2.73, 11.12], "La37": [5.54, 2.18, 4.71], "La38": [11.76, 4.17, 5.85], "La39": [5.72, 6.07, 4.36], "O40": [1.28, 5.56, 4.44], "O41": [7.33, 2.75, 6.08], "O42": [3.36, 7.13, 7.6], "O43": [3.71, 10.76, 5.29], "O44": [0.57, 4.78, 10.4], "O45": [0.65, 4.05, 1.26], "O46": [6.18, 4.0, 3.33], "O47": [9.81, 8.0, 6.74], "O48": [10.39, 4.13, 7.82], "O49": [10.37, 5.54, 11.78], "O50": [1.6, 6.52, 2.13], "O51": [5.59, 8.24, 2.98], "O52": [10.62, 2.73, 10.26], "O53": [3.95, 7.62, 4.88], "O54": [0.37, 1.1, 1.44], "O55": [0.27, 11.3, 4.45], "O56": [4.21, 1.91, 6.73], "O57": [7.97, 4.56, 0.73], "O58": [7.68, 6.02, 5.65], "O59": [5.67, 0.47, 2.84], "O60": [3.89, 11.07, 8.88], "O61": [7.95, 8.91, 4.85], "O62": [5.5, 5.18, 7.59], "O63": [4.57, 0.56, 11.78], "O64": [6.98, 10.54, 9.57], "O65": [6.76, 0.09, 5.89], "O66": [8.96, 8.67, 9.75], "O67": [10.04, 4.19, 3.05], "O68": [8.24, 6.74, 2.93], "O69": [0.88, 0.83, 9.75], "O70": [9.0, 8.17, 0.66], "O71": [8.63, 1.03, 7.84], "O72": [10.56, 8.61, 4.11], "O73": [3.9, 8.3, 0.52], "O74": [3.51, 2.04, 3.46], "O75": [5.0, 4.6, 11.41], "O76": [1.57, 5.28, 7.17], "O77": [6.25, 2.41, 9.78], "O78": [0.03, 8.04, 11.41], "O79": [7.87, 0.39, 11.73], "O80": [1.45, 2.37, 7.29], "O81": [3.27, 2.47, 9.64], "O82": [7.38, 6.99, 8.41], "O83": [0.79, 8.71, 8.48], "O84": [0.81, 2.84, 4.17], "O85": [2.38, 6.3, 11.37], "O86": [0.66, 8.92, 2.25], "O87": [4.34, 5.53, 1.93], "O88": [7.73, 10.12, 2.48], "O89": [8.55, 4.74, 9.77], "O90": [3.21, 2.45, 0.76], "O91": [10.98, 6.78, 9.23], "O92": [10.46, 10.18, 11.24], "O93": [8.55, 0.73, 3.67], "O94": [9.59, 10.79, 5.82], "O95": [1.53, 11.2, 7.26], "O96": [5.04, 7.38, 10.07], "O97": [10.53, 10.5, 2.21], "O98": [6.37, 6.52, 0.77], "O99": [2.69, 10.86, 2.4], "O100": [8.95, 1.99, 1.43], "O101": [11.03, 6.82, 1.89], "O102": [10.78, 6.1, 4.76], "O103": [10.59, 10.38, 8.38], "O104": [6.18, 2.34, 0.9], "O105": [5.63, 8.85, 7.11], "O106": [10.41, 2.08, 5.74], "O107": [6.72, 9.26, 11.9], "O108": [1.3, 8.08, 5.16], "O109": [3.8, 4.85, 5.26], "Si110": [2.55, 6.43, 5.72]}}, "gap_in_hse06_ev": 5.37, "gap_in_r2scan_ev": 4.3, "levels": [{"charges": "+1/0", "above_valence_edge_in_hse06_ev": 0.9, "below_conduction_edge_in_hse06_ev": 4.47, "above_valence_edge_in_r2scan_ev": 0.22, "notes_on_hse06": ["Here a carrier lies mainly on the film's atoms beyond the defect's first neighbours at charge +1, in a trap that the film has anyway or that the defect made."]}, {"charges": "0/−1", "above_valence_edge_in_hse06_ev": 5.23, "below_conduction_edge_in_hse06_ev": 0.13, "above_valence_edge_in_r2scan_ev": 3.83}, {"charges": "−1/−2", "above_valence_edge_in_hse06_ev": 4.01, "below_conduction_edge_in_hse06_ev": 1.36, "above_valence_edge_in_r2scan_ev": 3.84}, {"charges": "0/−2", "above_valence_edge_in_hse06_ev": 4.62, "below_conduction_edge_in_hse06_ev": 0.75, "above_valence_edge_in_r2scan_ev": 3.83}], "vertical_levels": [{"from_charge": "−1", "to_charge": "0", "above_valence_edge_in_hse06_ev": 2.98, "below_conduction_edge_in_hse06_ev": 2.39}, {"from_charge": "−2", "to_charge": "−1", "above_valence_edge_in_hse06_ev": 2.15, "below_conduction_edge_in_hse06_ev": 3.22}], "u_by_charge_in_hse06_ev": {"−1": -1.22}, "states_in_hse06": [{"charge": "+1", "unpaired_electrons": 1, "carriers": "some trapped elsewhere in the film", "lowest_of_the_charges_tried_at_fermi_levels": "below 0.90 eV", "formation_energy_in_r2scan_ev": 1.35, "correction_included_in_hse06_ev": -0.09, "bonds_of_the_added_Si": "O at 1.60, O at 1.62, O at 1.63, O at 1.67 Å", "atoms_with_most_spin": [{"atom": "O103", "spin": 0.73, "from_the_added_atom_angstrom": 5.8, "bonds": "Hf at 2.13, La at 2.43, La at 2.64 Å"}, {"atom": "O83", "spin": 0.22, "from_the_added_atom_angstrom": 4.0, "bonds": "Hf at 2.05, La at 2.36, La at 2.46 Å"}], "other_minima": [{"uncorrected_energy_over_this_in_hse06_ev": 0.2, "unpaired_electrons": 1}, {"uncorrected_energy_over_this_in_hse06_ev": 0.46, "unpaired_electrons": 1}], "unpaired_electrons_tried_in_either_method": [1], "starts": {"HSE06": 3, "r²SCAN": 12}, "largest_force_ev_per_angstrom": 0.016, "relaxed_positions_of_atoms_that_moved_over_0.15_angstrom": {"Hf2": [3.93, 0.84, 1.65], "Hf10": [10.91, 8.8, 9.72], "Hf15": [2.47, 0.98, 8.29], "La21": [3.49, 3.91, 7.21], "La22": [8.01, 9.29, 7.5], "La26": [1.99, 1.17, 5.03], "La28": [5.93, 10.07, 4.59], "La29": [3.16, 8.5, 2.77], "La31": [3.27, 9.48, 6.94], "La33": [11.05, 1.62, 8.27], "La34": [1.46, 6.81, 9.18], "La37": [5.48, 2.28, 4.61], "La39": [5.64, 5.92, 4.6], "O40": [1.43, 5.62, 4.51], "O41": [7.16, 2.58, 6.32], "O42": [3.42, 7.72, 8.4], "O43": [3.67, 10.05, 4.74], "O45": [0.82, 4.09, 1.21], "O46": [6.37, 4.04, 3.35], "O51": [5.57, 8.07, 3.24], "O53": [3.62, 7.02, 5.34], "O54": [0.21, 1.15, 1.4], "O56": [4.06, 1.65, 6.6], "O58": [7.79, 5.91, 5.67], "O62": [5.38, 5.31, 7.36], "O63": [4.64, 0.55, 11.62], "O65": [6.85, -0.14, 6.11], "O69": [1.03, 1.04, 9.59], "O71": [8.84, 0.93, 7.89], "O73": [3.98, 8.28, 0.67], "O74": [3.46, 1.93, 3.3], "O76": [1.8, 5.75, 7.0], "O77": [6.43, 2.45, 9.8], "O80": [1.43, 2.48, 7.12], "O81": [3.59, 2.49, 9.32], "O83": [0.56, 8.88, 8.49], "O87": [4.33, 5.37, 1.92], "O90": [3.21, 2.38, 0.56], "O95": [1.65, 11.22, 7.09], "O96": [5.33, 7.27, 10.25], "O99": [2.61, 10.89, 2.12], "O103": [10.8, 10.5, 8.44], "O105": [5.64, 8.69, 6.96], "O106": [10.27, 2.2, 5.65], "O108": [1.25, 7.97, 5.34], "O109": [4.11, 4.12, 5.02], "Si110": [2.12, 6.57, 5.62]}}, {"charge": "0", "unpaired_electrons": 0, "lowest_of_the_charges_tried_at_fermi_levels": "above 0.90 eV and below 4.62 eV", "formation_energy_in_r2scan_ev": 1.57, "bonds_of_the_added_Si": "O at 1.60, O at 1.62, O at 1.63, O at 1.67 Å", "unpaired_electrons_tried_in_either_method": [0], "starts": {"HSE06": 2, "r²SCAN": 14}, "largest_force_ev_per_angstrom": 0.02, "relaxed_positions_of_atoms_that_moved_over_0.15_angstrom": {"Hf2": [3.92, 0.82, 1.67], "Hf15": [2.45, 1.0, 8.32], "La21": [3.52, 3.92, 7.23], "La28": [5.92, 10.03, 4.65], "La29": [3.17, 8.47, 2.79], "La39": [5.64, 5.89, 4.62], "O41": [7.15, 2.68, 6.2], "O42": [3.46, 7.67, 8.38], "O43": [3.65, 10.06, 4.8], "O45": [0.79, 4.09, 1.21], "O46": [6.35, 4.02, 3.34], "O51": [5.58, 8.08, 3.25], "O53": [3.61, 7.02, 5.25], "O56": [4.08, 1.66, 6.64], "O58": [7.8, 5.91, 5.65], "O62": [5.38, 5.36, 7.29], "O63": [4.63, 0.55, 11.63], "O65": [6.83, -0.06, 6.07], "O69": [0.99, 0.99, 9.6], "O73": [3.97, 8.28, 0.67], "O74": [3.44, 1.92, 3.3], "O76": [1.83, 5.73, 6.97], "O80": [1.45, 2.49, 7.13], "O81": [3.51, 2.52, 9.37], "O87": [4.32, 5.37, 1.91], "O90": [3.2, 2.38, 0.59], "O95": [1.61, 11.24, 7.12], "O96": [5.35, 7.3, 10.25], "O99": [2.62, 10.86, 2.14], "O105": [5.65, 8.74, 6.98], "O106": [10.29, 2.2, 5.64], "O107": [6.66, 9.31, 12.02], "O108": [1.24, 7.96, 5.34], "O109": [4.08, 4.1, 5.03], "Si110": [2.11, 6.56, 5.59]}}, {"charge": "−1", "unpaired_electrons": 1, "carriers": "on or beside the defect", "formation_energy_in_r2scan_ev": 5.4, "correction_included_in_hse06_ev": 0.25, "bonds_of_the_added_Si": "O at 1.63, O at 1.68, O at 1.73, O at 1.78 Å", "atoms_with_most_spin": [{"atom": "Si110", "spin": 0.37}, {"atom": "La31", "spin": 0.12, "from_the_added_atom_angstrom": 3.1, "bonds": "O at 2.31, O at 2.35, O at 2.42, O at 2.54, O at 2.59, O at 2.87, O at 3.02, O at 3.06 Å"}, {"atom": "O108", "spin": 0.12, "from_the_added_atom_angstrom": 1.8, "bonds": "Si at 1.78, Hf at 2.08, La at 2.63, La at 2.83, La at 3.02 Å"}, {"atom": "O76", "spin": 0.11, "from_the_added_atom_angstrom": 1.7, "bonds": "Si at 1.73, La at 2.39, La at 2.44, La at 2.71 Å"}], "other_minima": [{"uncorrected_energy_over_this_in_hse06_ev": -0.5, "unpaired_electrons": 1, "carriers": "some trapped elsewhere in the film"}], "unpaired_electrons_tried_in_either_method": [1], "starts": {"HSE06": 3, "r²SCAN": 20}, "largest_force_ev_per_angstrom": 0.033, "relaxed_positions_of_atoms_that_moved_over_0.15_angstrom": {"Hf2": [3.92, 0.82, 1.66], "Hf15": [2.45, 0.97, 8.3], "La21": [3.52, 3.89, 7.21], "La24": [4.73, 9.89, 10.79], "La26": [2.0, 1.14, 5.03], "La28": [5.93, 10.05, 4.66], "La29": [3.13, 8.52, 2.86], "La31": [3.22, 9.4, 6.97], "La34": [1.5, 6.81, 9.09], "La37": [5.47, 2.28, 4.57], "La39": [5.62, 5.93, 4.65], "O40": [1.4, 5.72, 4.61], "O41": [7.14, 2.65, 6.2], "O42": [3.55, 7.83, 8.63], "O43": [3.68, 10.1, 4.77], "O45": [0.82, 4.1, 1.21], "O46": [6.37, 4.06, 3.35], "O51": [5.56, 8.09, 3.28], "O53": [3.61, 7.04, 5.36], "O54": [0.2, 1.16, 1.39], "O56": [4.08, 1.63, 6.59], "O62": [5.37, 5.35, 7.34], "O63": [4.64, 0.52, 11.63], "O65": [6.88, -0.12, 6.14], "O69": [1.01, 0.98, 9.61], "O71": [8.7, 1.17, 7.9], "O73": [3.96, 8.27, 0.7], "O74": [3.44, 1.95, 3.28], "O76": [1.84, 5.57, 7.01], "O77": [6.41, 2.43, 9.81], "O80": [1.45, 2.44, 7.12], "O81": [3.56, 2.48, 9.33], "O83": [0.65, 8.83, 8.53], "O87": [4.31, 5.35, 1.92], "O90": [3.19, 2.34, 0.54], "O93": [8.41, 0.69, 3.73], "O95": [1.62, 11.21, 7.1], "O96": [5.42, 7.24, 10.31], "O98": [6.36, 6.48, 0.94], "O99": [2.59, 10.89, 2.16], "O105": [5.67, 8.69, 6.96], "O106": [10.28, 2.21, 5.64], "O107": [6.62, 9.32, 12.04], "O108": [1.3, 8.15, 4.99], "O109": [4.11, 4.12, 5.01], "Si110": [2.06, 6.74, 5.77]}}, {"charge": "−2", "unpaired_electrons": 0, "carriers": "on or beside the defect", "lowest_of_the_charges_tried_at_fermi_levels": "above 4.62 eV", "formation_energy_in_r2scan_ev": 9.24, "correction_included_in_hse06_ev": 0.65, "bonds_of_the_added_Si": "O at 1.66, O at 1.69, O at 1.73 Å", "other_minima": [{"uncorrected_energy_over_this_in_hse06_ev": 0.33, "unpaired_electrons": 2, "carriers": "some trapped elsewhere in the film"}, {"uncorrected_energy_over_this_in_hse06_ev": 0.55, "unpaired_electrons": 2, "carriers": "some trapped elsewhere in the film"}], "unpaired_electrons_tried_in_either_method": [0, 2], "starts": {"HSE06": 4, "r²SCAN": 34}, "largest_force_ev_per_angstrom": 0.029, "relaxed_positions_of_atoms_that_moved_over_0.15_angstrom": {"Hf2": [3.92, 0.87, 1.68], "Hf7": [7.08, 8.1, 1.93], "Hf12": [0.5, 10.94, 2.49], "Hf15": [2.45, 0.93, 8.3], "La21": [3.59, 3.84, 7.25], "La24": [4.71, 9.9, 10.81], "La26": [2.0, 1.12, 5.02], "La27": [2.39, 4.27, 2.97], "La28": [5.96, 10.09, 4.66], "La29": [3.09, 8.61, 2.9], "La31": [3.22, 9.36, 6.93], "La34": [1.47, 6.81, 9.11], "La37": [5.47, 2.31, 4.57], "La39": [5.59, 5.97, 4.7], "O40": [1.42, 5.85, 4.71], "O41": [7.13, 2.64, 6.22], "O42": [3.52, 7.77, 8.6], "O43": [3.74, 10.2, 4.83], "O45": [0.83, 4.11, 1.24], "O46": [6.36, 4.1, 3.36], "O51": [5.56, 8.1, 3.31], "O53": [3.59, 7.06, 5.56], "O54": [0.19, 1.14, 1.39], "O55": [0.14, 11.46, 4.33], "O56": [4.1, 1.6, 6.57], "O62": [5.4, 5.34, 7.34], "O65": [6.9, -0.13, 6.18], "O69": [1.02, 0.96, 9.63], "O71": [8.71, 1.17, 7.91], "O73": [3.93, 8.28, 0.67], "O74": [3.45, 2.02, 3.28], "O76": [1.89, 5.38, 7.14], "O77": [6.43, 2.43, 9.82], "O78": [-0.11, 8.0, 11.34], "O80": [1.46, 2.38, 7.12], "O81": [3.6, 2.42, 9.33], "O83": [0.64, 8.84, 8.57], "O86": [0.64, 9.04, 1.86], "O87": [4.29, 5.36, 1.91], "O90": [3.18, 2.35, 0.52], "O93": [8.39, 0.7, 3.76], "O95": [1.62, 11.18, 7.09], "O96": [5.41, 7.27, 10.31], "O98": [6.34, 6.5, 0.94], "O99": [2.58, 10.97, 2.26], "O105": [5.68, 8.68, 6.98], "O106": [10.26, 2.25, 5.62], "O107": [6.6, 9.35, 12.07], "O108": [1.29, 8.65, 4.43], "O109": [4.11, 4.14, 5.02], "Si110": [2.03, 6.7, 6.03]}}]}